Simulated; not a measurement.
{"formula": "Y2Pt4GaGe3", "space_group": "P-4m2", "property": "orbital make-up of the electronic states", "method": {"name": "r²SCAN, with Löwdin's projections of the states", "program": "our DFT code", "known_error": "In our tests on 61 crystals, our DFT code and VASP agreed within 0.05 eV on a centre and 1 point on a share nine times in ten, but another choice of orbitals often changes a share by 10 to 60% of itself, and typically moves a centre by 0.1 eV, or by 0.3 for an early metal's d and 0.7 for a metal's p."}, "notes": ["Our DFT code projects the states on free atoms' orbitals, made orthogonal by Löwdin's method, and our own script averages over energy, so counts and shares are approximate.", "A shell's centre is the mean energy of the middle 80% of its filled states, over all its element's atoms, and its marks are the means around their 10% and 90% points. Its count includes its share of the bonds, so a formally empty shell has one too.", "Energies are from the Fermi level, and states are counted down to −12 eV, or −17 for Y 4d, Ga 4s, Ga 4p, Ge 4s and Ge 4p. A shell may have gaps between its marks, so its centre is a mean and needn't be a level. Weight in a distant band can pull a mark far out, and the centre too.", "Densities of states are of both spins, and are converged to about 5%, except beside narrow peaks and in dips. Those at the Fermi level are averaged over about 0.1 eV, so beside a steep edge they take in its tail.", "The rest of the states lies in shells that aren't named, such as most elements' outer s, or in no orbital, as between the atoms. Most metals' empty p shells aren't projected on, so their neighbours' counts and shares take in part of that weight.", "The d shell of Y is wide enough to take in part of the neighbours' states, so its weight in the filled states and at the Fermi level can be too high.", "These states are calculated without spin–orbit coupling, which would split Pt 5d."], "values": {"filled_shells": {"Y 4d": {"electrons_per_atom": 2.0, "centre_eV": -2.77, "lower_mark_eV": -8.0, "upper_mark_eV": -0.3}, "Pt 5d": {"electrons_per_atom": 9.0, "centre_eV": -4.08, "lower_mark_eV": -6.0, "upper_mark_eV": -2.1}, "Ga 4s": {"electrons_per_atom": 1.1, "centre_eV": -7.24, "lower_mark_eV": -10.2, "upper_mark_eV": -2.1}, "Ga 4p": {"electrons_per_atom": 2.3, "centre_eV": -3.87, "lower_mark_eV": -9.0, "upper_mark_eV": -0.6}, "Ge 4s": {"electrons_per_atom": 1.4, "centre_eV": -9.69, "lower_mark_eV": -11.3, "upper_mark_eV": -3.3}, "Ge 4p": {"electrons_per_atom": 2.9, "centre_eV": -4.19, "lower_mark_eV": -6.8, "upper_mark_eV": -0.8}}, "states_at_the_fermi_level_per_eV_per_atom": 0.49, "mean_states_per_eV_per_atom_in_ranges_from_the_fermi_level": {"−1.5 to 0 eV": 0.47, "−0.3 to 0 eV": 0.51, "0 to 0.3 eV": 0.47, "0 to 1.5 eV": 0.37}, "shares_at_the_fermi_level_percent": {"Pt 5d": 31, "Y 4d": 29, "Ge 4p": 23, "Ga 4p": 7, "Ge 4s": 2, "Ga 4s": 1, "the rest": 7}, "states_at_the_fermi_level_per_eV_per_atom_of_its_element": {"Y 4d": 0.71, "Pt 5d": 0.38, "Ga 4s": 0.036, "Ga 4p": 0.34, "Ge 4s": 0.031, "Ge 4p": 0.37}}, "structure": {"cell": {"a": 4.238, "c": 10.217}, "sites": [["Y", "2g", 0, 0.5, 0.2506], ["Pt", "1a", 0, 0, 0], ["Pt", "1b", 0.5, 0.5, 0], ["Pt", "2g", 0, 0.5, 0.6312], ["Ga", "1c", 0.5, 0.5, 0.5], ["Ge", "1d", 0, 0, 0.5], ["Ge", "2g", 0, 0.5, 0.8667]], "relaxed_in": "r²SCAN", "starting_structure": "a calculated one from the Alexandria database"}, "ground_state": {"method": "r²SCAN", "program": "our DFT code", "energy_above_hull_meV_per_atom": 4, "magnetic_order": "none"}, "notes_on_the_results": {"notes": ["Within 1.5 eV of the Fermi level the density of states, per eV and atom and averaged over about 0.1 eV, is highest (0.62) at −0.85 eV. Within 1.5 eV of the Fermi level it is lowest (0.28) at +0.80 eV."]}, "run_times": {"this_property": ["Our DFT code, r²SCAN single point with density of states (10 atoms, 324 k-points, 1,792-point k-mesh for the density of states): 35 s on 16 vCPUs (AMD EPYC)."]}}